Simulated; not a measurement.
{"formula": "Sc0.625Y0.375VO4", "space_group": "I4_1/amd", "property": "random alloy", "of": {"alloy": "Sc1-xYxVO4", "x": 0.375}, "method": {"name": "r²SCAN on a special quasirandom cell of 96 atoms, at 0 K and without the entropy of mixing; the gap is HSE06's without spin–orbit coupling, self-consistent on one k-point, plus what a dense mesh adds in the end members, and with degenerate band edges averaged", "program": "The DFT code, and icet 4.0 for the arrangement", "known_error": "In our tests on 35 oxides of early transition metals to which it gave over 4 eV, HSE06's gap was always wider than the measured one, mostly an edge of absorption, by 1.0 eV on average; in 15 alloys, mostly of tetrahedral semiconductors, its bowing was 0.2 eV off on average."}, "notes": ["A point with no name holds a band edge of an end member, and in the alloy may lie on a valley's slope.", "In our tests two codes' mixing energies differed by up to 1.3 meV per atom, which here would be 0.03 eV in the interaction parameter.", "The distances are means over each shared site's 8 nearest atoms.", "The formation energy is relative to hcp Sc (ferromagnetic in r²SCAN, unlike the real metal; the moments lower that metal by about 40 meV per Sc atom), hcp Y (ferromagnetic in r²SCAN, unlike the real metal; the moments lower that metal by about 40 meV per Y atom), bcc V and O₂ molecules.", "Coordinates of k are in the reciprocal axes of the conventional cell."], "caution": "Some of these results are doubtful; see the notes after them.", "values": {"band_gap_eV": 4.26, "band_gap_with_spin_orbit_eV": 4.26, "gap_type": null, "valence_top_at": "Γ", "conduction_bottom_at": "Γ", "gaps_to_the_conduction_edge_at_other_points_eV": {"near k = (0, 0, 0.19)": 4.41}, "bowing_at_this_x_eV": 0.13, "end_members_gaps_in_this_structure_eV": {"ScVO4": 4.16, "YVO4": 4.49}, "mixing_energy_meV_per_atom": 9.2, "interaction_parameter_eV_per_shared_site": 0.235, "formation_energy_eV_per_atom": -3.187, "density_g_per_cm3": 3.96, "volume_Å3_per_atom": 12.31, "volume_above_vegards_law_percent": 0.1, "mean_nearest_neighbour_distances_Å": {"Sc–O": 2.26, "Y–O": 2.35}}, "structure": {"origin_choice": 2, "cell": {"a": 6.915, "c": 6.179}, "sites": [[{"Sc": 0.625, "Y": 0.375}, "4a", 0, 0.75, 0.125], ["V", "4b", 0, 0.25, 0.375], ["O", "16h", 0, 0.0606, 0.1987]], "relaxed_in": "r²SCAN", "starting_structure": "one between the relaxed ScVO4 and YVO4, both begun in the structure of ScVO4, which is a measured one from the Crystallography Open Database"}, "ground_state": {"method": "r²SCAN", "program": "dft", "energy_above_hull_meV_per_atom": 9}, "notes_on_the_results": {"notes": ["The direct and indirect gaps are too close to tell which is the smaller.", "The structure is the supercell's average, in ScVO4's symmetry, and the atoms lie up to 0.14 Å from its sites. A learned potential took the relaxation's first steps, and DFT finished it."]}, "run_times": {"this_property": ["r²SCAN single point, 3 runs (12 atoms): from 6 s (4×4×4 k-mesh, spin-polarised) to 9 s (256 k-points) on 4 vCPUs, summing to 21 s.", "r²SCAN relaxation (12 atoms, 4×4×4 k-mesh, 6 steps): 10 s on 4 vCPUs (Intel Xeon Platinum 8259CL).", "r²SCAN single point with band energies, 2 runs (12 atoms, 4×4×4 k-mesh): 7 s (bands at 50 k-points) and 10 s (bands at 3 k-points) on 4 vCPUs.", "The learned potential PET-OMat, first guess at the structure, which DFT may not use (12 atoms): 8 s on 4 vCPUs (AMD EPYC).", "r²SCAN single point, 3 runs (12 atoms): from 5 s (4×4×4 k-mesh) to 10 s (4×4×4 k-mesh, spin-polarised) on 4 vCPUs (AMD EPYC), summing to 22 s.", "r²SCAN relaxation (12 atoms, 4×4×4 k-mesh, 6 steps): 11 s on 4 vCPUs (AMD EPYC).", "r²SCAN relaxation (96 atoms, 2×2×2 k-mesh, 4 steps): 47 s on 16 vCPUs (AMD EPYC).", "r²SCAN single point with band energies, 5 runs (12 atoms): from 3 s (2×2×2 k-mesh, bands at 2 k-points) to 7 s (4×4×4 k-mesh, bands at 60 k-points) on 4 vCPUs (AMD EPYC), summing to 25 s.", "r²SCAN single point with band energies (96 atoms, 1 k-point, bands at 5 k-points): 25 s on 16 vCPUs (AMD EPYC).", "The learned potential PET-MAD, relaxations of the shaken end members, with the choice of their supercell (96 atoms): 64 s on 4 vCPUs (AMD EPYC).", "HSE06 single point with band energies, 4 runs (12 atoms, bands at 2 k-points): from 9 s (32 k-points) to 14 s (2×2×2 k-mesh) on 16 vCPUs (AMD EPYC), summing to 46 s.", "icet and the learned potential PET-MAD, search for a special quasirandom structure, and its relaxation to start DFT from (96 atoms): 51 s on 4 vCPUs (AMD EPYC).", "r²SCAN+SOC single point with band energies, 2 runs (12 atoms, 2×2×2 k-mesh, bands at 2 k-points): 5 to 6 s each on 4 vCPUs (AMD EPYC).", "HSE06 single point with unfolded bands (96 atoms, 1 k-point, bands at 2 k-points): 11 min on 16 vCPUs (AMD EPYC).", "Together these used 3.7 vCPU-hours.", "Its runs, timed or not, include those on its pure end members."]}}